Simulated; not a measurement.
{"material": "HfSi₂ on GaSb(110)", "family": "semiconductors under one contact", "design": {"semiconductor": "GaSb", "face": "(110)", "contact": "HfSi2"}, "name": "HfSi₂ on GaSb(110)", "semiconductor": "GaSb", "semiconductor_face": "(110)", "contact": "HfSi2", "contact_structure": "C49", "contact_space_group": "Cmcm", "spin": "none, so any magnetic order is left out", "terminating_element": null, "segregated_element": null, "method": "Periodic cells of alternating semiconductor and contact, each with two interfaces and its own orientation of the contact, which takes the strain. The learned potential PET-MAD chose each cell's endings and arrangement. Our DFT code then relaxed all but the semiconductor's middle in r²SCAN (PAW, 480 eV). A barrier joins r²SCAN's Fermi level to the bulk's HSE06 band edges through the electrostatic potential in that middle, with spin–orbit coupling in the valence edge. It and the interface energy are means of the cell's two interfaces. The interface energy is against the bulk semiconductor and the strained contact, whose strain energy is the learned potential's, at the chemical potentials given, which are in the middle of any range that is left free, and against the pure element for any added atoms. That with no reservoir has each cell at the potentials that favour it least, of those that the two crystals allow. A relaxation has settled once its forces are under 0.12 eV/Å and the next step promises under 0.03 eV, or once they are under 0.35 eV/Å and two steps have gained under 0.03 eV.", "check_against_measurements": {"summary": "The calculated electron barriers were compared with 84 published values, for cleanly laid metals and a few silicides on 16 semiconductors, and their difference between two semiconductors under one contact was 0.42 eV off (root mean square), or 0.38 eV without two partly finished cases. Diamond, SiC, GaN and ZnO were then set aside, as their barriers had been 0.6 to 1.2 eV off in separate checks of changing the contact, and on the other eleven it was 0.30 eV off, against 0.58 eV for predicting none, with barriers that were 0.16 eV too low on average, and nearly 0.4 eV on ZnS, ZnTe and CdTe. The difference between two contacts on one III–V crystal was worse than predicting none, and so was that between two nitrides or other such compounds on Si or Ge. On Ge, counting a later comparison, six of the seven contacts that were calculated under 0.35 eV measure 0.49 to 0.60. The ordered alloys, InAs, GaSb, AlSb, AlP, BP, BAs, BeTe, CdSe, the polar faces of CdS, compound contacts on any of these but Si and Ge, hole barriers, interface energies and the effect of changing the face are unchecked.", "properties": {"electron barrier": {"bar": "missed, with an error in a change of 0.42 eV, against a bar of 0.40 and 1.50 for predicting no change, once two partly finished cases are counted", "least_change_taken_as_resolved": "0.45 eV"}}, "failed": {"a barrier's change between two contacts on one III–V crystal": "an error in a change of 0.22 eV, against a bar of 0.40 and 0.17 for predicting no change", "a barrier's change between two nitrides or other such compounds on Si or Ge": "an error in a change of 0.36 eV, against a bar of 0.40 and 0.26 for predicting no change"}}, "notes": ["every interface is clean and at 0 K; the search lets the outer 3 to 4 Å of each crystal mix, which for a reactive metal can take up most or all of the contact, as that may be only 11 Å thick", "the search is short and can miss the lowest arrangement, and the barriers have no image lowering or band bending", "the k-mesh is shifted to leave out the zone's centre, so states at a band's very edge aren't sampled; a negative barrier means that the Fermi level lies in the band, and its size is rough", "VASP supplied the band edges' small steps from the k-mesh to the true extrema, and the spin–orbit shift"], "electron_barrier_eV": 0.39, "hole_barrier_eV": 0.15, "hse06_band_gap_eV": 0.54, "interface_energy_J_per_m2": 0.78, "interface_energy_with_no_reservoir_J_per_m2": 1.29, "values_are": "means over the cells", "cells_without_a_result": 0, "barrier_standard_error_eV": 0.08, "barrier_standard_error_is": "from the 0.14 eV by which such a contact's cells usually scatter", "chemical_potentials_against_the_elements_eV": {"Ga": -0.23, "Sb": -0.23, "Hf": -0.84, "Si": -0.42}, "cells": [{"contact_face": "(010)", "contact_strains_percent": [2.7, -2.8], "area_angstrom2": 79.8, "formula": "Ga42Hf36Sb42Si59", "electron_barrier_eV": 0.44, "hole_barrier_eV": 0.09, "interface_energy_J_per_m2": 0.69, "k_mesh": [4, 4, 1], "largest_force_eV_per_angstrom": 0.103, "relaxation_settled": true, "thickest_mixed_layer_angstrom": 0.0, "contact_atoms": 95, "contact_atoms_over_3.6_angstrom_from_the_semiconductors": 73, "structure_from_the_learned_potential": {"lattice_angstrom": [[4.336, 6.132, 0.0], [-8.672, 6.132, 0.0], [-4.668, 2.266, 50.117]], "species": ["Hf", "Hf", "Hf", "Hf", "Hf", "Hf", "Si", "Si", "Si", "Si", "Si", "Si", "Si", "Si", "Si", "Si", "Si", "Hf", "Hf", "Hf", "Hf", "Hf", "Hf", "Sb", "Sb", "Ga", "Ga", "Ga", "Sb", "Ga", "Sb", "Sb", "Ga", "Sb", "Ga", "Sb", "Ga", "Ga", "Ga", "Sb", "Sb", "Ga", "Sb", "Ga", "Sb", "Sb", "Ga", "Sb", "Sb", "Sb", "Ga", "Ga", "Ga", "Sb", "Sb", "Sb", "Ga", "Ga", "Ga", "Sb", "Sb", "Sb", "Ga", "Ga", "Ga", "Sb", "Sb", "Sb", "Ga", "Ga", "Ga", "Sb", "Sb", "Sb", "Ga", "Ga", "Ga", "Sb", "Sb", "Sb", "Ga", "Ga", "Ga", "Ga", "Sb", "Sb", "Ga", "Ga", "Sb", "Ga", "Ga", "Sb", "Sb", "Sb", "Ga", "Ga", "Sb", "Sb", "Ga", "Ga", "Sb", "Sb", "Sb", "Ga", "Ga", "Ga", "Sb", "Hf", "Hf", "Hf", "Hf", "Hf", "Hf", "Si", "Si", "Si", "Si", "Si", "Si", "Si", "Si", "Si", "Si", "Si", "Si", "Hf", "Hf", "Hf", "Hf", "Hf", "Hf", "Si", "Si", "Si", "Si", "Si", "Si", "Si", "Si", "Si", "Si", "Si", "Si", "Hf", "Hf", "Hf", "Hf", "Hf", "Hf", "Si", "Si", "Si", "Si", "Si", "Si", "Si", "Si", "Si", "Si", "Si", "Si", "Hf", "Hf", "Hf", "Hf", "Hf", "Hf", "Si", "Si", "Si", "Si", "Si", "Si", "Si", "Si", "Si", "Si", "Si", "Si"], "cartesian_positions_angstrom": [[-5.78, 9.294, -19.264], [-7.909, 6.288, -19.26], [-5.052, 4.223, -19.248], [-2.886, 7.288, -19.249], [-2.138, 2.238, -19.236], [-0.041, 5.202, -19.235], [-3.223, 9.824, -18.574], [2.496, 5.783, -18.562], [-0.354, 7.79, -18.468], [0.421, 2.66, -18.381], [-2.643, 4.819, -18.277], [-5.327, 6.735, -18.241], [-4.677, 10.862, -17.126], [-1.088, 3.713, -16.918], [-1.832, 8.816, -16.89], [1.086, 6.781, -16.871], [-6.831, 7.804, -16.676], [-0.717, 1.104, -16.309], [-3.621, 3.198, -16.297], [-6.531, 5.222, -16.289], [1.52, 4.276, -16.288], [-1.46, 6.239, -16.273], [-4.324, 8.37, -16.236], [-4.038, 5.75, -14.816], [-4.602, 10.953, -14.405], [-0.888, 8.402, -14.292], [0.84, 2.277, -14.253], [-1.887, 2.702, -14.146], [-0.219, 4.884, -13.95], [-4.264, 6.285, -12.191], [-6.624, 7.584, -12.006], [-2.094, 7.847, -11.94], [-4.388, 12.061, -11.89], [2.23, 7.618, -11.797], [0.009, 6.226, -11.708], [-4.289, 4.718, -9.918], [-6.557, 9.114, -9.797], [-2.096, 9.295, -9.739], [-2.176, 3.108, -9.732], [-4.372, 10.623, -9.706], [0.006, 4.583, -9.669], [-4.312, 6.133, -7.635], [-2.14, 7.69, -7.607], [4.312, 6.115, -7.594], [-6.515, 7.628, -7.596], [2.162, 7.683, -7.58], [0.012, 6.148, -7.55], [-4.336, 4.599, -5.42], [-4.336, 10.731, -5.42], [0.0, 4.599, -5.42], [-2.168, 9.198, -5.42], [-6.504, 9.198, -5.42], [-2.168, 3.066, -5.42], [-2.168, 7.665, -3.252], [-6.504, 7.665, -3.252], [-2.168, 1.533, -3.252], [-4.336, 6.132, -3.252], [-4.336, 12.264, -3.252], [0.0, 6.132, -3.252], [-4.336, 4.599, -1.084], [-4.336, 10.731, -1.084], [0.0, 4.599, -1.084], [-2.168, 9.198, -1.084], [-6.504, 9.198, -1.084], [-2.168, 3.066, -1.084], [-2.168, 7.665, 1.084], [-6.504, 7.665, 1.084], [-2.168, 1.533, 1.084], [-4.336, 6.132, 1.084], [4.336, 6.132, 1.084], [0.0, 6.132, 1.084], [-4.336, 4.599, 3.252], [-4.336, 10.731, 3.252], [0.0, 4.599, 3.252], [-2.168, 9.198, 3.252], [-6.504, 9.198, 3.252], [-2.168, 3.066, 3.252], [-2.168, 7.665, 5.42], [-6.504, 7.665, 5.42], [-2.168, 1.533, 5.42], [-4.336, 6.132, 5.42], [4.336, 6.132, 5.42], [0.0, 6.132, 5.42], [-6.485, 9.209, 7.571], [-0.001, 4.585, 7.578], [-4.33, 10.755, 7.596], [-2.18, 3.06, 7.594], [-2.183, 9.189, 7.601], [-4.35, 4.594, 7.612], [-0.026, 6.12, 9.738], [0.02, 0.054, 9.754], [-6.48, 7.701, 9.742], [-2.196, 7.617, 9.759], [2.14, 7.663, 9.767], [-4.367, 6.094, 9.818], [2.225, 3.244, 11.79], [-4.23, 10.791, 11.905], [-0.026, 4.629, 11.921], [-2.168, 9.095, 11.945], [-2.153, 3.044, 11.971], [-4.386, 4.574, 12.028], [2.058, 7.492, 14.076], [-6.563, 8.166, 14.101], [-8.172, 5.937, 14.218], [-5.408, 5.583, 14.31], [0.166, 5.625, 14.445], [-2.21, 8.091, 14.5], [0.342, 8.471, 16.381], [-4.621, 7.561, 16.387], [-2.543, 10.52, 16.414], [-1.754, 5.552, 16.464], [1.114, 3.447, 16.49], [3.252, 6.476, 16.523], [-4.314, 4.956, 16.653], [-1.425, 2.941, 16.91], [-7.207, 6.999, 17.007], [-5.047, 10.065, 17.053], [0.74, 5.991, 17.148], [-2.13, 8.026, 17.266], [-5.685, 5.932, 18.472], [-2.899, 3.957, 18.488], [0.015, 1.914, 18.577], [2.209, 4.942, 18.695], [-3.619, 9.066, 18.713], [-0.674, 6.993, 18.762], [-3.907, 11.633, 19.409], [-6.131, 8.484, 19.41], [1.85, 7.546, 19.423], [-0.356, 4.427, 19.425], [-1.044, 9.566, 19.427], [-3.229, 6.476, 19.432], [-2.135, 8.024, 21.5], [-4.301, 4.955, 21.52], [-5.024, 10.066, 21.484], [-7.189, 6.997, 21.506], [0.762, 5.978, 21.496], [-1.412, 2.913, 21.513], [-1.776, 5.465, 21.542], [0.399, 8.54, 21.542], [-4.667, 7.507, 21.537], [-2.493, 10.585, 21.537], [1.118, 3.42, 21.53], [3.292, 6.492, 21.529], [-0.688, 6.999, 23.622], [-2.857, 3.932, 23.64], [-3.581, 9.044, 23.62], [-5.748, 5.977, 23.637], [2.204, 4.953, 23.616], [0.036, 1.888, 23.629], [-3.216, 6.492, 24.357], [-1.053, 9.552, 24.358], [-6.107, 8.534, 24.354], [-3.942, 11.596, 24.354], [-0.324, 4.446, 24.355], [1.84, 7.507, 24.355], [-1.769, 5.469, 25.939], [0.394, 8.529, 25.939], [-4.661, 7.512, 25.94], [-2.496, 10.575, 25.941], [1.123, 3.423, 25.937], [3.288, 6.484, 25.938], [-4.302, 4.955, 26.655], [-2.135, 8.023, 26.676], [-7.191, 6.998, 26.658], [-5.021, 10.063, 26.67], [-1.408, 2.909, 26.648], [0.759, 5.976, 26.668], [-3.221, 6.486, 28.757], [-1.046, 9.562, 28.759], [-6.111, 8.527, 28.758], [-3.936, 11.605, 28.759], [-0.322, 4.434, 28.746], [1.854, 7.513, 28.75], [-2.847, 3.933, 28.77], [-0.684, 7.002, 28.793], [-5.745, 5.98, 28.785], [-3.58, 9.048, 28.81], [0.036, 1.891, 28.782], [2.21, 4.954, 28.789]]}, "structure_relaxed_in_r2scan": {"lattice_angstrom": [[4.336, 6.132, 0.0], [-8.672, 6.132, 0.0], [-4.665, 2.251, 50.267]], "species": ["Hf", "Hf", "Hf", "Hf", "Hf", "Hf", "Si", "Si", "Si", "Si", "Si", "Si", "Si", "Si", "Si", "Si", "Si", "Hf", "Hf", "Hf", "Hf", "Hf", "Hf", "Sb", "Sb", "Ga", "Ga", "Ga", "Sb", "Ga", "Sb", "Sb", "Ga", "Sb", "Ga", "Sb", "Ga", "Ga", "Ga", "Sb", "Sb", "Ga", "Sb", "Ga", "Sb", "Sb", "Ga", "Sb", "Sb", "Sb", "Ga", "Ga", "Ga", "Sb", "Sb", "Sb", "Ga", "Ga", "Ga", "Sb", "Sb", "Sb", "Ga", "Ga", "Ga", "Sb", "Sb", "Sb", "Ga", "Ga", "Ga", "Sb", "Sb", "Sb", "Ga", "Ga", "Ga", "Sb", "Sb", "Sb", "Ga", "Ga", "Ga", "Ga", "Sb", "Sb", "Ga", "Ga", "Sb", "Ga", "Ga", "Sb", "Sb", "Sb", "Ga", "Ga", "Sb", "Sb", "Ga", "Ga", "Sb", "Sb", "Sb", "Ga", "Ga", "Ga", "Sb", "Hf", "Hf", "Hf", "Hf", "Hf", "Hf", "Si", "Si", "Si", "Si", "Si", "Si", "Si", "Si", "Si", "Si", "Si", "Si", "Hf", "Hf", "Hf", "Hf", "Hf", "Hf", "Si", "Si", "Si", "Si", "Si", "Si", "Si", "Si", "Si", "Si", "Si", "Si", "Hf", "Hf", "Hf", "Hf", "Hf", "Hf", "Si", "Si", "Si", "Si", "Si", "Si", "Si", "Si", "Si", "Si", "Si", "Si", "Hf", "Hf", "Hf", "Hf", "Hf", "Hf", "Si", "Si", "Si", "Si", "Si", "Si", "Si", "Si", "Si", "Si", "Si", "Si"], "cartesian_positions_angstrom": [[-5.777, 9.303, -19.306], [-7.914, 6.275, -19.297], [-5.061, 4.197, -19.295], [-2.864, 7.305, -19.298], [-2.149, 2.236, -19.266], [-0.044, 5.207, -19.275], [-3.237, 9.829, -18.602], [2.473, 5.794, -18.58], [-0.331, 7.775, -18.456], [0.417, 2.661, -18.452], [-2.67, 4.849, -18.27], [-5.262, 6.684, -18.264], [-4.704, 10.881, -17.151], [-1.084, 3.719, -16.969], [-1.825, 8.822, -16.937], [1.1, 6.788, -16.788], [-6.804, 7.785, -16.833], [-0.688, 1.138, -16.316], [-3.616, 3.213, -16.308], [-6.534, 5.218, -16.318], [1.498, 4.247, -16.282], [-1.456, 6.25, -16.288], [-4.317, 8.369, -16.282], [-4.076, 5.776, -14.829], [-4.59, 10.942, -14.429], [-0.675, 8.26, -14.214], [0.741, 2.356, -14.227], [-1.999, 2.678, -14.093], [-0.273, 4.931, -13.929], [-4.257, 6.313, -12.196], [-6.639, 7.616, -12.034], [-2.057, 7.85, -11.934], [-4.363, 12.056, -11.864], [2.226, 7.586, -11.754], [0.005, 6.191, -11.645], [-4.289, 4.737, -9.915], [-6.56, 9.094, -9.788], [-2.083, 9.3, -9.731], [-2.19, 3.104, -9.71], [-4.373, 10.607, -9.692], [0.006, 4.553, -9.632], [-4.309, 6.139, -7.633], [-2.136, 7.697, -7.606], [4.303, 6.114, -7.594], [-6.517, 7.622, -7.592], [2.153, 7.679, -7.57], [0.005, 6.144, -7.539], [-4.336, 4.599, -5.42], [-4.336, 10.731, -5.42], [0.0, 4.599, -5.42], [-2.168, 9.198, -5.42], [-6.504, 9.198, -5.42], [-2.168, 3.066, -5.42], [-2.168, 7.665, -3.252], [-6.504, 7.665, -3.252], [-2.168, 1.533, -3.252], [-4.336, 6.132, -3.252], [-4.336, 12.264, -3.252], [0.0, 6.132, -3.252], [-4.336, 4.599, -1.084], [-4.336, 10.731, -1.084], [0.0, 4.599, -1.084], [-2.168, 9.198, -1.084], [-6.504, 9.198, -1.084], [-2.168, 3.066, -1.084], [-2.168, 7.665, 1.084], [-6.504, 7.665, 1.084], [-2.168, 1.533, 1.084], [-4.336, 6.132, 1.084], [4.336, 6.132, 1.084], [0.0, 6.132, 1.084], [-4.336, 4.599, 3.252], [-4.336, 10.731, 3.252], [0.0, 4.599, 3.252], [-2.168, 9.198, 3.252], [-6.504, 9.198, 3.252], [-2.168, 3.066, 3.252], [-2.168, 7.665, 5.42], [-6.504, 7.665, 5.42], [-2.168, 1.533, 5.42], [-4.336, 6.132, 5.42], [4.336, 6.132, 5.42], [0.0, 6.132, 5.42], [-6.501, 9.231, 7.547], [-0.011, 4.607, 7.59], [-4.342, 10.766, 7.582], [-2.19, 3.081, 7.575], [-2.197, 9.198, 7.59], [-4.364, 4.604, 7.603], [-0.037, 6.158, 9.745], [0.004, 0.088, 9.706], [-6.499, 7.721, 9.697], [-2.223, 7.633, 9.739], [2.128, 7.698, 9.743], [-4.392, 6.114, 9.789], [2.17, 3.266, 11.723], [-4.298, 10.834, 11.842], [-0.058, 4.691, 11.953], [-2.224, 9.146, 11.897], [-2.189, 3.091, 11.927], [-4.431, 4.606, 11.998], [2.002, 7.643, 14.086], [-6.517, 8.204, 14.038], [-8.168, 5.904, 14.178], [-5.54, 5.657, 14.185], [0.663, 5.366, 14.501], [-2.222, 8.092, 14.481], [0.333, 8.431, 16.364], [-4.633, 7.526, 16.335], [-2.519, 10.501, 16.356], [-1.739, 5.526, 16.391], [1.138, 3.4, 16.428], [3.277, 6.454, 16.431], [-4.276, 4.917, 16.308], [-1.424, 2.92, 16.92], [-7.189, 6.959, 17.043], [-5.031, 10.045, 17.049], [0.77, 5.939, 17.091], [-2.147, 8.002, 17.226], [-5.6, 5.851, 18.39], [-2.929, 3.982, 18.437], [0.03, 1.891, 18.577], [2.22, 4.924, 18.705], [-3.611, 9.036, 18.695], [-0.657, 6.963, 18.703], [-3.897, 11.604, 19.399], [-6.109, 8.457, 19.407], [1.853, 7.524, 19.406], [-0.344, 4.411, 19.403], [-1.047, 9.516, 19.43], [-3.198, 6.47, 19.439], [-2.126, 8.002, 21.513], [-4.287, 4.93, 21.514], [-5.017, 10.039, 21.501], [-7.174, 6.971, 21.508], [0.768, 5.963, 21.508], [-1.408, 2.896, 21.504], [-1.763, 5.43, 21.544], [0.414, 8.515, 21.542], [-4.66, 7.487, 21.54], [-2.484, 10.567, 21.534], [1.13, 3.399, 21.527], [3.298, 6.465, 21.525], [-0.675, 6.976, 23.652], [-2.846, 3.91, 23.658], [-3.575, 9.026, 23.648], [-5.74, 5.957, 23.662], [2.212, 4.935, 23.642], [0.044, 1.869, 23.65], [-3.208, 6.471, 24.409], [-1.042, 9.532, 24.407], [-6.101, 8.512, 24.408], [-3.932, 11.58, 24.408], [-0.317, 4.425, 24.411], [1.851, 7.49, 24.412], [-1.764, 5.451, 25.995], [0.401, 8.512, 25.995], [-4.654, 7.493, 25.995], [-2.487, 10.557, 25.995], [1.128, 3.403, 25.995], [3.297, 6.47, 25.996], [-4.296, 4.937, 26.739], [-2.128, 8.006, 26.754], [-7.182, 6.979, 26.746], [-5.012, 10.045, 26.744], [-1.403, 2.894, 26.737], [0.766, 5.959, 26.745], [-3.224, 6.473, 28.867], [-1.047, 9.547, 28.872], [-6.102, 8.514, 28.862], [-3.933, 11.579, 28.865], [-0.318, 4.415, 28.853], [1.859, 7.499, 28.857], [-2.841, 3.913, 28.879], [-0.678, 6.984, 28.888], [-5.742, 5.962, 28.886], [-3.578, 9.027, 28.894], [0.04, 1.873, 28.897], [2.214, 4.934, 28.877]]}}, {"contact_face": "(010)", "contact_strains_percent": [3.1, -3.1], "area_angstrom2": 79.8, "formula": "Ga36Hf36Sb36Si59", "electron_barrier_eV": 0.4, "hole_barrier_eV": 0.14, "interface_energy_J_per_m2": 0.73, "rough_electron_barriers_at_the_semiconductors_upper_and_lower_faces_from_the_field_in_its_middle_eV": [0.35, 0.45], "k_mesh": [4, 4, 1], "largest_force_eV_per_angstrom": 0.097, "relaxation_settled": true, "thickest_mixed_layer_angstrom": 0.0, "contact_atoms": 95, "contact_atoms_over_3.6_angstrom_from_the_semiconductors": 72, "structure_from_the_learned_potential": {"lattice_angstrom": [[4.336, 6.132, 0.0], [-8.672, 6.132, 0.0], [-1.917, 3.719, 45.845]], "species": ["Hf", "Hf", "Hf", "Hf", "Hf", "Hf", "Si", "Si", "Si", "Si", "Si", "Si", "Si", "Si", "Si", "Si", "Si", "Hf", "Hf", "Hf", "Hf", "Hf", "Hf", "Sb", "Sb", "Ga", "Ga", "Ga", "Sb", "Ga", "Sb", "Sb", "Ga", "Sb", "Ga", "Sb", "Ga", "Ga", "Ga", "Sb", "Sb", "Sb", "Sb", "Sb", "Ga", "Ga", "Ga", "Sb", "Sb", "Sb", "Ga", "Ga", "Ga", "Sb", "Sb", "Sb", "Ga", "Ga", "Ga", "Sb", "Sb", "Sb", "Ga", "Ga", "Ga", "Sb", "Sb", "Sb", "Ga", "Ga", "Ga", "Sb", "Sb", "Sb", "Ga", "Ga", "Ga", "Ga", "Ga", "Sb", "Sb", "Sb", "Ga", "Ga", "Sb", "Sb", "Ga", "Ga", "Sb", "Sb", "Ga", "Ga", "Ga", "Sb", "Sb", "Si", "Hf", "Hf", "Hf", "Hf", "Hf", "Hf", "Si", "Si", "Si", "Si", "Si", "Si", "Si", "Si", "Si", "Si", "Si", "Hf", "Hf", "Hf", "Hf", "Hf", "Hf", "Si", "Si", "Si", "Si", "Si", "Si", "Si", "Si", "Si", "Si", "Si", "Si", "Hf", "Hf", "Hf", "Hf", "Hf", "Hf", "Si", "Si", "Si", "Si", "Si", "Si", "Si", "Si", "Si", "Si", "Si", "Si", "Hf", "Hf", "Hf", "Hf", "Hf", "Hf", "Si", "Si", "Si", "Si", "Si", "Si", "Si", "Si", "Si", "Si", "Si", "Si"], "cartesian_positions_angstrom": [[0.349, 8.798, -17.126], [3.282, 6.721, -17.123], [1.076, 3.687, -17.116], [-1.813, 5.739, -17.091], [-4.707, 7.781, -17.086], [-2.594, 10.871, -17.084], [0.726, 6.206, -16.334], [-1.417, 3.185, -16.332], [-4.373, 5.214, -16.297], [-2.178, 8.318, -16.265], [-7.2, 7.349, -16.138], [-5.16, 10.258, -16.1], [1.836, 7.761, -14.975], [-3.288, 6.768, -14.798], [-4.014, 11.87, -14.794], [-1.109, 9.845, -14.711], [-0.313, 4.699, -14.698], [-2.889, 4.158, -14.16], [-0.652, 7.328, -14.13], [-5.813, 6.246, -14.1], [-0.032, 2.143, -14.081], [-3.639, 9.291, -14.065], [2.166, 5.292, -14.009], [-6.211, 8.791, -12.596], [-2.441, 1.775, -12.227], [-7.623, 5.431, -12.199], [-1.186, 5.281, -12.169], [-3.972, 5.735, -11.997], [-2.351, 7.907, -11.786], [2.238, 3.197, -9.964], [-0.101, 4.514, -9.834], [-4.28, 10.904, -9.758], [-2.222, 2.885, -9.714], [-4.277, 4.563, -9.635], [-2.161, 9.304, -9.576], [-6.472, 7.767, -7.703], [-0.044, 6.069, -7.637], [-4.348, 6.168, -7.559], [-8.616, 6.204, -7.552], [2.142, 7.574, -7.535], [-2.168, 7.649, -7.538], [-4.336, 4.599, -5.42], [-4.336, 10.731, -5.42], [0.0, 4.599, -5.42], [-2.168, 9.198, -5.42], [-6.504, 9.198, -5.42], [-2.168, 3.066, -5.42], [-2.168, 7.665, -3.252], [-6.504, 7.665, -3.252], [-2.168, 1.533, -3.252], [-4.336, 6.132, -3.252], [-4.336, 12.264, -3.252], [0.0, 6.132, -3.252], [-4.336, 4.599, -1.084], [-4.336, 10.731, -1.084], [0.0, 4.599, -1.084], [-2.168, 9.198, -1.084], [-6.504, 9.198, -1.084], [-2.168, 3.066, -1.084], [-2.168, 7.665, 1.084], [-6.504, 7.665, 1.084], [-2.168, 1.533, 1.084], [-4.336, 6.132, 1.084], [4.336, 6.132, 1.084], [0.0, 6.132, 1.084], [-4.336, 4.599, 3.252], [-4.336, 10.731, 3.252], [0.0, 4.599, 3.252], [-2.168, 9.198, 3.252], [-6.504, 9.198, 3.252], [-2.168, 3.066, 3.252], [-2.168, 7.665, 5.42], [-6.504, 7.665, 5.42], [-2.168, 1.533, 5.42], [-4.336, 6.132, 5.42], [4.336, 6.132, 5.42], [0.0, 6.132, 5.42], [2.194, 3.182, 7.489], [-2.183, 9.244, 7.558], [-4.318, 4.569, 7.564], [-0.053, 4.532, 7.566], [-4.318, 10.828, 7.64], [-2.197, 2.946, 7.703], [-4.344, 6.273, 9.577], [-6.476, 7.835, 9.632], [-2.117, 7.646, 9.658], [-0.054, 5.975, 9.765], [-8.497, 6.116, 9.939], [2.132, 7.512, 9.967], [-4.679, 4.975, 11.834], [-3.223, 10.952, 11.865], [-1.915, 8.731, 12.048], [0.922, 8.444, 12.233], [-0.548, 5.032, 12.328], [-6.191, 8.799, 12.398], [-4.153, 12.043, 13.919], [-0.068, 2.41, 14.151], [1.972, 5.284, 14.171], [-5.903, 6.399, 14.184], [-3.763, 9.426, 14.194], [-2.964, 4.367, 14.219], [-0.824, 7.374, 14.259], [1.745, 7.892, 14.803], [-3.374, 6.901, 14.814], [-1.218, 9.961, 14.916], [-0.475, 4.849, 15.087], [-6.264, 8.944, 15.114], [-7.45, 7.314, 16.278], [-5.124, 10.596, 16.297], [-4.451, 5.384, 16.387], [-2.311, 8.416, 16.407], [0.64, 6.393, 16.446], [-1.564, 3.282, 16.449], [0.241, 8.941, 17.219], [-2.639, 10.977, 17.226], [-4.849, 7.934, 17.239], [-1.93, 5.872, 17.256], [0.987, 3.809, 17.264], [3.118, 6.906, 17.27], [-3.736, 9.458, 19.313], [-0.843, 7.409, 19.318], [2.052, 5.361, 19.329], [-5.909, 6.383, 19.314], [-3.014, 4.339, 19.32], [-0.118, 2.293, 19.33], [-6.256, 8.937, 19.368], [-3.382, 6.904, 19.354], [-0.478, 4.851, 19.364], [-4.091, 12.007, 19.359], [-1.204, 9.964, 19.342], [1.683, 7.922, 19.366], [-5.176, 10.473, 21.453], [-2.29, 8.431, 21.441], [0.599, 6.385, 21.449], [-7.348, 7.402, 21.455], [-4.46, 5.362, 21.442], [-1.569, 3.32, 21.449], [-4.82, 7.916, 22.23], [-1.933, 5.874, 22.226], [0.963, 3.826, 22.229], [-2.65, 10.982, 22.232], [0.235, 8.94, 22.23], [3.129, 6.894, 22.23], [-3.739, 9.452, 23.752], [-0.85, 7.408, 23.75], [2.047, 5.361, 23.753], [-5.906, 6.386, 23.757], [-3.015, 4.342, 23.752], [-0.124, 2.297, 23.753], [-3.376, 6.897, 24.536], [-0.482, 4.854, 24.528], [-6.267, 8.941, 24.543], [-1.209, 9.962, 24.535], [1.682, 7.914, 24.527], [-4.1, 12.007, 24.541], [-2.289, 8.429, 26.62], [0.603, 6.384, 26.626], [-5.182, 10.477, 26.637], [-4.447, 5.356, 26.62], [-1.562, 3.316, 26.611], [-7.365, 7.42, 26.631], [-4.817, 7.922, 26.663], [-1.92, 5.876, 26.656], [0.96, 3.839, 26.672], [-2.65, 10.987, 26.661], [0.242, 8.934, 26.655], [3.124, 6.898, 26.671]]}, "structure_relaxed_in_r2scan": {"lattice_angstrom": [[4.336, 6.132, 0.0], [-8.672, 6.132, 0.0], [-1.915, 3.72, 45.9]], "species": ["Hf", "Hf", "Hf", "Hf", "Hf", "Hf", "Si", "Si", "Si", "Si", "Si", "Si", "Si", "Si", "Si", "Si", "Si", "Hf", "Hf", "Hf", "Hf", "Hf", "Hf", "Sb", "Sb", "Ga", "Ga", "Ga", "Sb", "Ga", "Sb", "Sb", "Ga", "Sb", "Ga", "Sb", "Ga", "Ga", "Ga", "Sb", "Sb", "Sb", "Sb", "Sb", "Ga", "Ga", "Ga", "Sb", "Sb", "Sb", "Ga", "Ga", "Ga", "Sb", "Sb", "Sb", "Ga", "Ga", "Ga", "Sb", "Sb", "Sb", "Ga", "Ga", "Ga", "Sb", "Sb", "Sb", "Ga", "Ga", "Ga", "Sb", "Sb", "Sb", "Ga", "Ga", "Ga", "Ga", "Ga", "Sb", "Sb", "Sb", "Ga", "Ga", "Sb", "Sb", "Ga", "Ga", "Sb", "Sb", "Ga", "Ga", "Ga", "Sb", "Sb", "Si", "Hf", "Hf", "Hf", "Hf", "Hf", "Hf", "Si", "Si", "Si", "Si", "Si", "Si", "Si", "Si", "Si", "Si", "Si", "Hf", "Hf", "Hf", "Hf", "Hf", "Hf", "Si", "Si", "Si", "Si", "Si", "Si", "Si", "Si", "Si", "Si", "Si", "Si", "Hf", "Hf", "Hf", "Hf", "Hf", "Hf", "Si", "Si", "Si", "Si", "Si", "Si", "Si", "Si", "Si", "Si", "Si", "Si", "Hf", "Hf", "Hf", "Hf", "Hf", "Hf", "Si", "Si", "Si", "Si", "Si", "Si", "Si", "Si", "Si", "Si", "Si", "Si"], "cartesian_positions_angstrom": [[0.366, 8.799, -17.127], [3.288, 6.728, -17.125], [1.086, 3.695, -17.137], [-1.797, 5.735, -17.099], [-4.679, 7.772, -17.114], [-2.55, 10.857, -17.079], [0.725, 6.217, -16.382], [-1.41, 3.192, -16.373], [-4.348, 5.206, -16.291], [-2.143, 8.314, -16.273], [-7.158, 7.371, -16.125], [-5.139, 10.233, -16.091], [1.82, 7.783, -15.005], [-3.271, 6.771, -14.81], [-3.982, 11.87, -14.794], [-1.063, 9.836, -14.674], [-0.271, 4.682, -14.764], [-2.835, 4.174, -14.144], [-0.642, 7.292, -14.106], [-5.792, 6.256, -14.096], [-0.008, 2.122, -14.096], [-3.618, 9.291, -14.075], [2.207, 5.289, -14.068], [-6.2, 8.812, -12.627], [-2.453, 1.754, -12.27], [-7.43, 5.26, -12.148], [-1.396, 5.377, -12.065], [-4.102, 5.72, -11.931], [-2.382, 7.954, -11.752], [2.251, 3.217, -9.993], [-0.117, 4.531, -9.856], [-4.256, 10.926, -9.76], [-2.194, 2.868, -9.684], [-4.283, 4.527, -9.588], [-2.176, 9.291, -9.511], [-6.476, 7.792, -7.708], [-0.055, 6.048, -7.638], [-4.368, 6.17, -7.543], [-8.605, 6.212, -7.54], [2.136, 7.551, -7.514], [-2.175, 7.624, -7.511], [-4.336, 4.599, -5.42], [-4.336, 10.731, -5.42], [0.0, 4.599, -5.42], [-2.168, 9.198, -5.42], [-6.504, 9.198, -5.42], [-2.168, 3.066, -5.42], [-2.168, 7.665, -3.252], [-6.504, 7.665, -3.252], [-2.168, 1.533, -3.252], [-4.336, 6.132, -3.252], [-4.336, 12.264, -3.252], [0.0, 6.132, -3.252], [-4.336, 4.599, -1.084], [-4.336, 10.731, -1.084], [0.0, 4.599, -1.084], [-2.168, 9.198, -1.084], [-6.504, 9.198, -1.084], [-2.168, 3.066, -1.084], [-2.168, 7.665, 1.084], [-6.504, 7.665, 1.084], [-2.168, 1.533, 1.084], [-4.336, 6.132, 1.084], [4.336, 6.132, 1.084], [0.0, 6.132, 1.084], [-4.336, 4.599, 3.252], [-4.336, 10.731, 3.252], [0.0, 4.599, 3.252], [-2.168, 9.198, 3.252], [-6.504, 9.198, 3.252], [-2.168, 3.066, 3.252], [-2.168, 7.665, 5.42], [-6.504, 7.665, 5.42], [-2.168, 1.533, 5.42], [-4.336, 6.132, 5.42], [4.336, 6.132, 5.42], [0.0, 6.132, 5.42], [2.181, 3.189, 7.484], [-2.208, 9.255, 7.534], [-4.334, 4.556, 7.545], [-0.075, 4.514, 7.551], [-4.34, 10.841, 7.639], [-2.225, 2.923, 7.706], [-4.374, 6.268, 9.525], [-6.514, 7.804, 9.608], [-2.141, 7.622, 9.598], [-0.052, 5.972, 9.729], [-8.549, 6.1, 9.966], [2.094, 7.548, 10.004], [-4.669, 5.02, 11.809], [-3.161, 10.889, 11.769], [-1.974, 8.657, 11.997], [0.776, 8.548, 12.202], [-0.562, 5.015, 12.363], [-6.15, 8.813, 12.366], [-4.14, 12.049, 13.691], [-0.025, 2.393, 14.121], [2.019, 5.26, 14.132], [-5.902, 6.405, 14.147], [-3.748, 9.446, 14.161], [-2.949, 4.339, 14.222], [-0.787, 7.39, 14.244], [1.796, 7.872, 14.774], [-3.345, 6.899, 14.816], [-1.201, 9.97, 14.922], [-0.46, 4.853, 15.095], [-6.242, 8.946, 15.106], [-7.425, 7.299, 16.256], [-5.078, 10.622, 16.256], [-4.422, 5.387, 16.395], [-2.288, 8.417, 16.4], [0.672, 6.393, 16.448], [-1.534, 3.279, 16.458], [0.273, 8.942, 17.197], [-2.607, 10.975, 17.238], [-4.813, 7.932, 17.212], [-1.903, 5.874, 17.231], [1.006, 3.816, 17.246], [3.148, 6.906, 17.26], [-3.717, 9.457, 19.324], [-0.814, 7.414, 19.317], [2.073, 5.358, 19.335], [-5.89, 6.39, 19.324], [-2.988, 4.336, 19.32], [-0.088, 2.296, 19.334], [-6.238, 8.936, 19.358], [-3.354, 6.899, 19.341], [-0.459, 4.852, 19.357], [-4.072, 12.011, 19.361], [-1.187, 9.968, 19.336], [1.716, 7.914, 19.353], [-5.158, 10.473, 21.455], [-2.266, 8.428, 21.44], [0.624, 6.389, 21.447], [-7.324, 7.408, 21.456], [-4.435, 5.366, 21.44], [-1.544, 3.319, 21.448], [-4.796, 7.916, 22.259], [-1.907, 5.874, 22.254], [0.982, 3.831, 22.261], [-2.626, 10.984, 22.256], [0.262, 8.942, 22.253], [3.152, 6.899, 22.262], [-3.715, 9.453, 23.759], [-0.824, 7.409, 23.758], [2.069, 5.362, 23.769], [-5.883, 6.386, 23.765], [-2.992, 4.342, 23.764], [-0.101, 2.297, 23.77], [-3.354, 6.898, 24.567], [-0.462, 4.853, 24.565], [-6.244, 8.94, 24.576], [-1.186, 9.963, 24.57], [1.704, 7.917, 24.561], [-4.078, 12.006, 24.574], [-2.268, 8.43, 26.66], [0.621, 6.388, 26.665], [-5.169, 10.479, 26.673], [-4.42, 5.353, 26.656], [-1.54, 3.312, 26.662], [-7.338, 7.414, 26.671], [-4.797, 7.923, 26.693], [-1.903, 5.865, 26.691], [0.974, 3.835, 26.706], [-2.633, 10.986, 26.691], [0.27, 8.938, 26.69], [3.143, 6.904, 26.71]]}}, {"contact_face": "(110)", "contact_strains_percent": [-0.1, -2.8], "area_angstrom2": 79.8, "formula": "Ga40Hf25Sb39Si40", "electron_barrier_eV": 0.32, "hole_barrier_eV": 0.21, "interface_energy_J_per_m2": 0.91, "rough_electron_barriers_at_the_semiconductors_upper_and_lower_faces_from_the_field_in_its_middle_eV": [0.21, 0.43], "k_mesh": [4, 4, 1], "largest_force_eV_per_angstrom": 0.096, "relaxation_settled": true, "thickest_mixed_layer_angstrom": 1.1, "contact_atoms": 65, "contact_atoms_over_3.6_angstrom_from_the_semiconductors": 43, "structure_from_the_learned_potential": {"lattice_angstrom": [[4.336, 6.132, 0.0], [-8.672, 6.132, 0.0], [0.132, -2.567, 41.808]], "species": ["Si", "Si", "Si", "Si", "Si", "Si", "Si", "Si", "Si", "Hf", "Hf", "Hf", "Hf", "Hf", "Hf", "Si", "Si", "Ga", "Sb", "Hf", "Ga", "Sb", "Sb", "Ga", "Sb", "Ga", "Sb", "Sb", "Ga", "Ga", "Ga", "Sb", "Ga", "Sb", "Ga", "Sb", "Sb", "Sb", "Sb", "Ga", "Ga", "Ga", "Sb", "Sb", "Sb", "Ga", "Ga", "Ga", "Sb", "Sb", "Sb", "Ga", "Ga", "Ga", "Sb", "Sb", "Sb", "Ga", "Ga", "Ga", "Sb", "Sb", "Sb", "Ga", "Ga", "Ga", "Sb", "Sb", "Sb", "Ga", "Ga", "Ga", "Ga", "Ga", "Sb", "Sb", "Ga", "Sb", "Sb", "Ga", "Sb", "Ga", "Sb", "Ga", "Ga", "Ga", "Sb", "Ga", "Sb", "Sb", "Sb", "Sb", "Ga", "Sb", "Ga", "Ga", "Ga", "Si", "Si", "Hf", "Hf", "Hf", "Hf", "Hf", "Hf", "Si", "Si", "Si", "Si", "Si", "Si", "Si", "Si", "Si", "Si", "Si", "Si", "Hf", "Hf", "Hf", "Hf", "Hf", "Hf", "Si", "Si", "Si", "Si", "Si", "Si", "Si", "Si", "Si", "Si", "Si", "Si", "Hf", "Hf", "Hf", "Hf", "Hf", "Hf", "Si", "Si", "Si"], "cartesian_positions_angstrom": [[-6.479, 5.017, -16.35], [-0.687, 0.968, -16.339], [-3.593, 2.959, -16.326], [-4.464, 10.951, -16.032], [-1.594, 8.849, -15.958], [1.302, 6.824, -15.953], [-4.641, 7.695, -15.292], [1.16, 3.546, -15.275], [-1.698, 5.624, -15.18], [-4.334, 4.998, -14.864], [-1.465, 2.922, -14.758], [-7.23, 7.002, -14.759], [-3.188, 9.748, -14.09], [2.689, 5.666, -14.092], [-0.251, 7.654, -13.981], [-5.801, 9.139, -13.637], [-3.001, 7.068, -13.593], [0.204, 4.855, -13.32], [-5.241, 3.913, -12.412], [-2.315, 4.806, -12.312], [-8.355, 6.002, -12.164], [-2.181, 1.673, -12.13], [-6.135, 7.455, -11.737], [-1.814, 7.462, -11.404], [-0.112, 4.695, -10.001], [2.101, 3.172, -9.879], [-4.277, 10.758, -9.842], [-4.185, 4.629, -9.707], [-2.095, 2.96, -9.687], [-2.118, 9.182, -9.639], [-0.037, 6.055, -7.664], [-6.526, 7.751, -7.645], [-4.285, 12.243, -7.628], [2.169, 7.565, -7.565], [-4.342, 6.226, -7.54], [-2.138, 7.656, -7.504], [-4.336, 4.599, -5.42], [-4.336, 10.731, -5.42], [0.0, 4.599, -5.42], [-2.168, 9.198, -5.42], [-6.504, 9.198, -5.42], [-2.168, 3.066, -5.42], [-2.168, 7.665, -3.252], [-6.504, 7.665, -3.252], [-2.168, 1.533, -3.252], [-4.336, 6.132, -3.252], [-4.336, 12.264, -3.252], [0.0, 6.132, -3.252], [-4.336, 4.599, -1.084], [-4.336, 10.731, -1.084], [0.0, 4.599, -1.084], [-2.168, 9.198, -1.084], [-6.504, 9.198, -1.084], [-2.168, 3.066, -1.084], [-2.168, 7.665, 1.084], [-6.504, 7.665, 1.084], [-2.168, 1.533, 1.084], [-4.336, 6.132, 1.084], [4.336, 6.132, 1.084], [0.0, 6.132, 1.084], [-4.336, 4.599, 3.252], [-4.336, 10.731, 3.252], [0.0, 4.599, 3.252], [-2.168, 9.198, 3.252], [-6.504, 9.198, 3.252], [-2.168, 3.066, 3.252], [-2.168, 7.665, 5.42], [-6.504, 7.665, 5.42], [-2.168, 1.533, 5.42], [-4.336, 6.132, 5.42], [4.336, 6.132, 5.42], [0.0, 6.132, 5.42], [-2.193, 3.069, 7.562], [-2.159, 9.22, 7.563], [-4.326, 10.736, 7.584], [-0.017, 4.574, 7.597], [-6.495, 9.196, 7.605], [-4.337, 4.629, 7.632], [2.134, 7.566, 9.641], [-8.643, 6.148, 9.74], [-2.172, 7.706, 9.741], [-0.066, 6.114, 9.766], [-6.49, 7.701, 9.82], [-4.33, 6.168, 9.836], [-2.235, 3.079, 11.646], [-2.122, 9.283, 11.866], [-4.288, 10.823, 11.938], [2.16, 3.175, 11.954], [-0.075, 4.584, 11.97], [-4.288, 4.659, 12.07], [-2.638, 7.718, 13.98], [-1.954, 1.777, 13.999], [-8.527, 6.278, 14.071], [-6.611, 8.156, 14.403], [-0.848, 4.249, 14.564], [-3.624, 5.072, 14.689], [-1.462, 9.261, 15.661], [1.073, 6.855, 15.941], [-4.653, 10.953, 15.949], [-4.395, 8.242, 16.285], [-1.514, 6.244, 16.338], [1.385, 4.19, 16.347], [-1.74, 2.858, 17.029], [-7.515, 6.916, 17.051], [-4.612, 4.913, 17.213], [-2.913, 10.343, 17.516], [2.862, 6.276, 17.526], [-0.027, 8.33, 17.547], [-3.04, 7.139, 18.244], [-5.931, 9.179, 18.243], [-0.151, 5.067, 18.271], [0.392, 2.778, 18.598], [-5.391, 6.922, 18.639], [-2.463, 4.847, 18.651], [1.706, 7.715, 19.359], [-1.188, 9.745, 19.412], [-4.065, 11.789, 19.365], [1.96, 4.999, 19.878], [-0.933, 7.037, 19.886], [-3.829, 9.083, 19.888], [-1.193, 3.588, 20.629], [-4.096, 5.642, 20.63], [-6.994, 7.691, 20.627], [-0.948, 0.886, 21.148], [-3.831, 2.934, 21.159], [-6.732, 4.984, 21.16], [0.369, 5.814, 21.854], [-2.529, 7.851, 21.86], [-5.42, 9.901, 21.854], [0.929, 3.546, 22.232], [-1.959, 5.584, 22.233], [-4.862, 7.628, 22.236], [-2.098, 2.317, 22.949], [-4.995, 4.357, 22.944], [-7.899, 6.413, 22.946], [2.483, 5.743, 23.472], [-0.4, 7.785, 23.476], [-3.301, 9.834, 23.463], [-0.659, 4.346, 24.204], [-3.566, 6.381, 24.204], [-6.468, 8.432, 24.206], [-0.44, 1.643, 24.755], [-3.279, 3.678, 24.731], [-6.222, 5.723, 24.719]]}, "structure_relaxed_in_r2scan": {"lattice_angstrom": [[4.336, 6.132, 0.0], [-8.672, 6.132, 0.0], [0.103, -2.593, 41.793]], "species": ["Si", "Si", "Si", "Si", "Si", "Si", "Si", "Si", "Si", "Hf", "Hf", "Hf", "Hf", "Hf", "Hf", "Si", "Si", "Ga", "Sb", "Hf", "Ga", "Sb", "Sb", "Ga", "Sb", "Ga", "Sb", "Sb", "Ga", "Ga", "Ga", "Sb", "Ga", "Sb", "Ga", "Sb", "Sb", "Sb", "Sb", "Ga", "Ga", "Ga", "Sb", "Sb", "Sb", "Ga", "Ga", "Ga", "Sb", "Sb", "Sb", "Ga", "Ga", "Ga", "Sb", "Sb", "Sb", "Ga", "Ga", "Ga", "Sb", "Sb", "Sb", "Ga", "Ga", "Ga", "Sb", "Sb", "Sb", "Ga", "Ga", "Ga", "Ga", "Ga", "Sb", "Sb", "Ga", "Sb", "Sb", "Ga", "Sb", "Ga", "Sb", "Ga", "Ga", "Ga", "Sb", "Ga", "Sb", "Sb", "Sb", "Sb", "Ga", "Sb", "Ga", "Ga", "Ga", "Si", "Si", "Hf", "Hf", "Hf", "Hf", "Hf", "Hf", "Si", "Si", "Si", "Si", "Si", "Si", "Si", "Si", "Si", "Si", "Si", "Si", "Hf", "Hf", "Hf", "Hf", "Hf", "Hf", "Si", "Si", "Si", "Si", "Si", "Si", "Si", "Si", "Si", "Si", "Si", "Si", "Hf", "Hf", "Hf", "Hf", "Hf", "Hf", "Si", "Si", "Si"], "cartesian_positions_angstrom": [[-6.467, 5.01, -16.334], [-0.696, 0.946, -16.322], [-3.586, 2.932, -16.341], [-4.448, 10.953, -16.003], [-1.574, 8.854, -15.956], [1.302, 6.797, -15.932], [-4.636, 7.676, -15.27], [1.159, 3.55, -15.231], [-1.668, 5.632, -15.169], [-4.306, 4.974, -14.877], [-1.467, 2.944, -14.787], [-7.213, 7.01, -14.771], [-3.194, 9.708, -14.086], [2.671, 5.63, -14.063], [-0.244, 7.645, -13.99], [-5.79, 9.115, -13.6], [-3.0, 7.044, -13.582], [0.146, 4.855, -13.345], [-5.245, 3.924, -12.435], [-2.379, 4.731, -12.266], [-8.331, 5.974, -12.144], [-2.132, 1.663, -12.153], [-6.144, 7.452, -11.687], [-1.726, 7.431, -11.416], [-0.113, 4.77, -10.032], [2.079, 3.198, -9.876], [-4.281, 10.744, -9.822], [-4.208, 4.616, -9.677], [-2.062, 2.989, -9.681], [-2.115, 9.154, -9.661], [-0.065, 6.054, -7.659], [-6.526, 7.76, -7.643], [-4.284, 12.244, -7.624], [2.16, 7.563, -7.571], [-4.352, 6.216, -7.537], [-2.159, 7.66, -7.5], [-4.336, 4.599, -5.42], [-4.336, 10.731, -5.42], [0.0, 4.599, -5.42], [-2.168, 9.198, -5.42], [-6.504, 9.198, -5.42], [-2.168, 3.066, -5.42], [-2.168, 7.665, -3.252], [-6.504, 7.665, -3.252], [-2.168, 1.533, -3.252], [-4.336, 6.132, -3.252], [-4.336, 12.264, -3.252], [0.0, 6.132, -3.252], [-4.336, 4.599, -1.084], [-4.336, 10.731, -1.084], [0.0, 4.599, -1.084], [-2.168, 9.198, -1.084], [-6.504, 9.198, -1.084], [-2.168, 3.066, -1.084], [-2.168, 7.665, 1.084], [-6.504, 7.665, 1.084], [-2.168, 1.533, 1.084], [-4.336, 6.132, 1.084], [4.336, 6.132, 1.084], [0.0, 6.132, 1.084], [-4.336, 4.599, 3.252], [-4.336, 10.731, 3.252], [0.0, 4.599, 3.252], [-2.168, 9.198, 3.252], [-6.504, 9.198, 3.252], [-2.168, 3.066, 3.252], [-2.168, 7.665, 5.42], [-6.504, 7.665, 5.42], [-2.168, 1.533, 5.42], [-4.336, 6.132, 5.42], [4.336, 6.132, 5.42], [0.0, 6.132, 5.42], [-2.195, 3.068, 7.559], [-2.158, 9.218, 7.562], [-4.325, 10.741, 7.592], [-0.015, 4.579, 7.604], [-6.496, 9.192, 7.614], [-4.335, 4.636, 7.639], [2.132, 7.559, 9.631], [-8.641, 6.149, 9.749], [-2.164, 7.708, 9.733], [-0.066, 6.104, 9.78], [-6.485, 7.705, 9.831], [-4.326, 6.173, 9.841], [-2.223, 3.081, 11.625], [-2.124, 9.289, 11.85], [-4.286, 10.823, 11.951], [2.16, 3.17, 11.979], [-0.073, 4.585, 11.993], [-4.28, 4.652, 12.065], [-2.629, 7.748, 13.955], [-1.954, 1.768, 13.989], [-8.52, 6.301, 14.077], [-6.572, 8.106, 14.414], [-0.904, 4.246, 14.586], [-3.629, 5.104, 14.674], [-1.478, 9.273, 15.654], [1.078, 6.891, 15.931], [-4.636, 10.973, 15.938], [-4.362, 8.272, 16.275], [-1.513, 6.264, 16.318], [1.42, 4.232, 16.308], [-1.757, 2.85, 17.049], [-7.486, 6.907, 17.07], [-4.603, 4.921, 17.198], [-2.903, 10.346, 17.496], [2.878, 6.286, 17.518], [-0.037, 8.336, 17.52], [-3.011, 7.166, 18.226], [-5.939, 9.16, 18.226], [-0.148, 5.07, 18.234], [0.401, 2.797, 18.58], [-5.352, 6.927, 18.629], [-2.458, 4.88, 18.64], [1.703, 7.712, 19.342], [-1.191, 9.737, 19.387], [-4.065, 11.789, 19.354], [1.958, 4.995, 19.853], [-0.926, 7.038, 19.882], [-3.826, 9.088, 19.878], [-1.195, 3.586, 20.618], [-4.097, 5.638, 20.618], [-6.987, 7.684, 20.608], [-0.95, 0.878, 21.134], [-3.832, 2.929, 21.152], [-6.736, 4.979, 21.151], [0.354, 5.787, 21.843], [-2.539, 7.834, 21.849], [-5.43, 9.883, 21.839], [0.923, 3.525, 22.227], [-1.968, 5.568, 22.23], [-4.869, 7.617, 22.231], [-2.104, 2.301, 22.942], [-5.004, 4.35, 22.937], [-7.9, 6.398, 22.933], [2.482, 5.728, 23.459], [-0.412, 7.775, 23.456], [-3.311, 9.817, 23.456], [-0.673, 4.327, 24.186], [-3.576, 6.362, 24.206], [-6.475, 8.41, 24.204], [-0.437, 1.623, 24.748], [-3.289, 3.662, 24.727], [-6.238, 5.703, 24.723]]}}], "notes_on_the_results": {"notes": ["the search could add or remove atoms at the chemical potentials given, as if from a reservoir, and the interface energy includes what that gained; had the two crystals been their only source, with pure elements left over, the same cells would give 1.29 J/m², or less if those elements reacted in turn", "the calculated gap is 0.2 to 0.4 eV narrower than the measured one"]}, "run_times": ["structure search with the learned potential PET-MAD, 4 runs (105 to 179 atoms): 518 to 1,104 s each on 16 vCPUs (AMD EPYC).", "r²SCAN relaxation in our DFT code, 3 runs (144 to 179 atoms): 258 to 661 s each on 16 vCPUs (AMD EPYC, Intel Xeon).", "r²SCAN single point in our DFT code (179 atoms): 1,364 s on 60 vCPUs (Intel Xeon).", "r²SCAN single point in our DFT code, 2 runs (144 to 167 atoms): 315 to 340 s each on 60 vCPUs (AMD EPYC, Intel Xeon)."]}